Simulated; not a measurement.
{"formula": "Sr2Sb", "space_group": "I4/mmm", "property": "electron–phonon coupling and superconductivity", "method": {"name": "An attempt at harmonic phonons and their coupling to the electrons by linear response in PBEsol, with spin–orbit coupling, and then at the isotropic Eliashberg equations, with an assumed μ* of 0.13, the conventional value (arXiv:cond-mat/9604124), which we take at the phonons' root mean square energy", "program": "dft"}, "notes": ["The second relaxation and the linear response have no dispersion forces.", "The second relaxation has no spin–orbit coupling.", "It's in PBEsol since we don't run r²SCAN's linear response with spin–orbit coupling."], "caution": "Some of these results are doubtful; see the notes after them.", "values": {"electron_phonon_coupling_lambda": null, "superconducting_temperature_K": null}, "structure": {"cell": {"a": 5.008, "c": 17.744}, "sites": [["Sr", "4c", 0, 0.5, 0], ["Sr", "4e", 0, 0, 0.1779], ["Sb", "4e", 0, 0, 0.3652]], "relaxed_in": "r²SCAN+rVV10", "starting_structure": "a calculated one from the Materials Project"}, "ground_state": {"method": "r²SCAN+rVV10", "program": "dft", "energy_above_hull_meV_per_atom": 30, "magnetic_order": "none"}, "notes_on_the_results": {"notes": ["No value is given. It is a semimetal or a poor metal, with a plasma energy of 1.1 eV in PBEsol, whose few carriers depend too much on the functional and the mesh.", "The run's numbers follow all the same. They may be far off.", "The DFT code relaxed the crystal again in PBEsol, where its volume is 2.7% smaller. Linear response gave its harmonic phonons and their coupling to the electrons, with spin–orbit coupling, on a mesh that stands for a supercell 14 Å wide. The electrons' smearing of 0.4 eV, with which the phonons were calculated, can hide a weak charge-density wave. For the sums over the Fermi surface, the phonons and their coupling were interpolated onto a much denser mesh.", "Coupling: λ = 0.11, with 0.34 states per eV per atom at PBEsol's Fermi level. The phonons that couple have a logarithmic mean of 8.7 meV and a root mean square of 10.4 meV, so λ⟨ω²⟩ = 12 meV². That product goes inversely as the mass of the atoms that move, so it weighs light atoms most, and compares the strength of scattering only between crystals of like masses. The highest phonon is 19.2 meV.", "Phonons under 9.6 meV give half of λ. By wavevector, the 18% of the zone that couples most strongly gives half. The three lowest of the 18 branches give 27%. By the atoms that move, Sr gives 0.07 and Sb gives 0.04.", "Transition: the isotropic Eliashberg equations give none down to 0.1 K with an assumed repulsion of μ* = 0.13, or even 0.10.", "The coupling makes the electrons 1 + λ = 1.11 times as heavy, and with that their heat capacity over the temperature is γ = 2.66 mJ/(mol K²) per formula unit. The bands alone give a plasma energy of E = 1.1 eV and a Fermi speed of v = 0.23 × 10⁶ m/s, in the mean over directions. With no isotropic transition, no gap, penetration depth or coherence length is given.", "With an eighth of the points on the mesh for the Fermi surface, λ comes out 2% higher. The density of states on the mesh for the Fermi surface is 5% above the converged one, so λ is probably about as much too high. The figure that is given for the states at the Fermi level is the converged one, and not the mesh's. The phonons' own mesh wasn't refined. The phonons were calculated directly at none of the wavevectors that would double the primitive cell, so an instability there could be missed."], "on_the_method": {"known_error": "In our tests on 11 heavy superconductors it gave 0.4 to 3.4 times the measured transition temperatures, and typically 0.8 times. Those runs had passed the checks that this one failed."}}, "run_times": {"this_property": ["PBEsol single point (6 atoms, 75 k-points): 7 s on 4 vCPUs (Intel Xeon).", "PBEsol relaxation, 2 runs (6 atoms): 19 s (243 k-points, 5 steps) and 19 s (392 k-points, 4 steps) on 4 vCPUs (Intel Xeon).", "PBEsol+SOC DFPT electron–phonon coupling with its ground state, Boltzmann resistivity and Eliashberg equations (6 atoms, 72 k-points, 9-point q-mesh, 1,944-point fine k- and q-mesh): 65 min on 60 vCPUs (Intel Xeon).", "Together these used 65 vCPU-hours."]}}